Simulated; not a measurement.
{"formula": "K2LiCaI5", "space_group": "Cmc2_1", "property": "electric field gradients and quadrupole couplings", "method": {"name": "r²SCAN+rVV10", "program": "dft", "known_error": "In our tests on 74 crystals, 83 quadrupole couplings of various elements lay typically 10% from the measured ones, and within 25% four times in five, though small ones can be far off."}, "notes": ["The gradients are for atoms at rest. Vzz is the tensor's principal value of largest size. A coupling is the size of eQVzz/h, for the isotope's tabulated quadrupole moment Q (Stone, IAEA, INDC(NDS)-0833, 2021). A site's number counts its element's sites in the structure's order.", "Spin–orbit coupling is left out, which can move the gradients at and beside I. In our tests it moved some heavy elements' by next to nothing, and Bi's in Bi₂Se₃ by over half.", "The remaining notes are on the crystal's structure and ground state.", "The gap of a halide in r²SCAN+rVV10 is typically 25 to 35% too narrow, by our tests.", "With spin–orbit coupling a gap in r²SCAN+rVV10 is usually too narrow, so it needn't be nearer the real one than the gap without."], "caution": "Some of these results are doubtful; see the notes after them.", "values": {"sites": {"K1": {"Vzz_1e21_V_per_m2": 1.1, "asymmetry": 0.83, "isotope": "39K", "quadrupole_coupling_size_MHz": 1.6, "highest_NQR_line_MHz": 0.888}, "K2": {"Vzz_1e21_V_per_m2": 0.76, "asymmetry": 0.11, "isotope": "39K", "quadrupole_coupling_size_MHz": 1.11, "highest_NQR_line_MHz": 0.557}, "Li": {"Vzz_1e21_V_per_m2": 0.095, "asymmetry": 0.47, "isotope": "7Li", "quadrupole_coupling_size_MHz": 0.092, "highest_NQR_line_MHz": 0.048}, "Ca": {"Vzz_1e21_V_per_m2": -1.22, "asymmetry": 0.49, "isotope": "43Ca", "quadrupole_coupling_size_MHz": 1.21, "highest_NQR_line_MHz": 0.252}, "I1": {"Vzz_1e21_V_per_m2": -7.09, "asymmetry": 0.35, "Vzz_axis": "at 58° to its shortest bond (to Li)", "isotope": "127I", "quadrupole_coupling_size_MHz": 118, "highest_NQR_line_MHz": 34.6}, "I2": {"Vzz_1e21_V_per_m2": -11.2, "asymmetry": 0.53, "Vzz_axis": "at 84° to its shortest bond (to Ca)", "isotope": "127I", "quadrupole_coupling_size_MHz": 186, "highest_NQR_line_MHz": 53.3}, "I3": {"Vzz_1e21_V_per_m2": -4.72, "asymmetry": 0.72, "Vzz_axis": "at 22° to its shortest bond (to Li)", "isotope": "127I", "quadrupole_coupling_size_MHz": 78.4, "highest_NQR_line_MHz": 21.7}, "I4": {"Vzz_1e21_V_per_m2": -5.63, "asymmetry": 0.72, "Vzz_axis": "along a", "isotope": "127I", "quadrupole_coupling_size_MHz": 93.6, "highest_NQR_line_MHz": 25.9}, "I5": {"Vzz_1e21_V_per_m2": -2.57, "asymmetry": 0.2, "Vzz_axis": "along a", "isotope": "127I", "quadrupole_coupling_size_MHz": 42.7, "highest_NQR_line_MHz": 12.7}}}, "structure": {"cell": {"a": 4.625, "b": 20.062, "c": 14.642}, "sites": [["K", "4a", 0, 0.1081, 0], ["K", "4a", 0, 0.1253, 0.3589], ["Li", "4a", 0, 0.4456, 0.2493], ["Ca", "4a", 0, 0.2041, 0.6596], ["I", "4a", 0, 0.0491, 0.6495], ["I", "4a", 0, 0.2891, 0.0137], ["I", "4a", 0, 0.307, 0.3076], ["I", "4a", 0, 0.3569, 0.6762], ["I", "4a", 0, 0.5034, 0.4126]], "relaxed_in": "r²SCAN+rVV10", "starting_structure": "a calculated one from the Alexandria database"}, "ground_state": {"method": "r²SCAN+rVV10", "program": "dft", "energy_above_hull_meV_per_atom": 1, "magnetic_order": "none"}, "notes_on_the_results": {"notes": ["By Löwdin's projections, I1's p orbital along the axis of Vzz holds 1.90 electrons, and the two across it 1.85 each on average; I2's p orbital along the axis of Vzz holds 1.90 electrons, and the two across it 1.83 each on average; I4's p orbital along the axis of Vzz holds 1.90 electrons, and the two across it 1.86 each on average. These counts move charge from anions to cations, so they compare only between sites with like neighbours, and to about 0.03 electron. In our tests an imbalance of under 0.2 electron followed the gradient poorly.", "Where the asymmetry is near 1, Vzz's sign and axis say little."]}, "run_times": {"this_property": ["r²SCAN+rVV10 single point with electric field gradients (18 atoms, 81 k-points): 27 s on 16 vCPUs (Intel Xeon).", "r²SCAN+rVV10 single point (18 atoms, 81 k-points): 33 s on 16 vCPUs (Intel Xeon).", "Together these used 16 vCPU-minutes."]}}